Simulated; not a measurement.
{"formula": "MgP2O6", "space_group": "C2/c", "property": "vacancy", "of": {"defect": "O vacancy", "site": ["O", "8f", 0.2333, 0.0795, 0.8474], "charge": 0}, "method": {"name": "r²SCAN supercell, relaxed in a fixed cell", "program": "dft", "known_error": "In 25 pure metals the vacancy's energy was 0.3 eV from the measured one on average and up to 1.1 eV off, and O's in twelve oxides 0.8 eV and up to 1.9; no alloy or metallic compound was checked, and of magnetic compounds only two oxides, whose O vacancies were 0.3 and 0.9 eV too high."}, "notes": ["It is in a supercell of 108 atoms that repeats every 10.0 Å.", "In the compound the chemical potential of O is at most its element's, and wherever it is lower, the vacancy costs less by as much.", "Only the neutral defect was calculated, though in a crystal with a gap a charged one may cost less.", "An element's sites are numbered in the order in which the structure lists them.", "The remaining notes are on the crystal's structure and ground state.", "The gap in r²SCAN is typically 20 to 30% too narrow, by our tests."], "values": {"formation_energy_with_its_atom_put_in_its_element_eV": 4.25, "the_same_with_no_atom_moved_eV": 4.7, "element_as": "O₂ molecules", "change_of_net_moment_muB": 0.0}, "structure": {"cell": {"a": 11.749, "b": 8.261, "c": 9.982, "beta": 119.04}, "sites": [["Mg", "4c", 0.25, 0.25, 0], ["Mg", "4e", 0, 0.5526, 0.25], ["P", "8f", 0.0088, 0.2383, 0.4768], ["P", "8f", 0.1972, 0.0096, 0.6967], ["O", "8f", 0.0289, 0.3809, 0.4033], ["O", "8f", 0.0493, 0.2588, 0.9185], ["O", "8f", 0.0759, 0.1072, 0.1517], ["O", "8f", 0.1444, 0.146, 0.5665], ["O", "8f", 0.2016, 0.4191, 0.8246], ["O", "8f", 0.2333, 0.0795, 0.8474]], "relaxed_in": "r²SCAN", "starting_structure": "a calculated one from the Materials Project"}, "ground_state": {"method": "r²SCAN", "program": "dft", "energy_above_hull_meV_per_atom": 0, "magnetic_order": "none"}, "notes_on_the_results": {"notes": ["Of the sites that DFT relaxed, the cheapest is O6.", "Relaxing moves the nearest atom, P, by 0.16 Å inwards.", "The crystal's gap in r²SCAN is 6.55 eV, and the vacancy leaves 2.0 electrons in it, about 0.9 eV above the valence band.", "A learned potential (PET-OMat) gave DFT its first guesses, and found no other low minimum by pushing the atoms around this vacancy. Also relaxed: O1, 0.01 eV higher (its largest move is P's 0.18 Å and its highest filled level lies about 1.0 eV above the valence band); O3, 0.01 eV higher (its largest move is O's 0.51 Å and its shortest new contact is P–P at 2.29 Å); O4, 0.02 eV higher (its largest move is O's 0.51 Å and its shortest new contact is P–P at 2.29 Å); O2, 0.59 eV higher; O5, 0.63 eV higher."]}, "run_times": {"this_property": ["The learned potential PET-OMat, relaxations of a supercell with a vacancy (107 atoms, 6 defect positions): 4.5 min on 16 vCPUs (AMD EPYC).", "r²SCAN relaxation in a fixed cell, 9 runs (6 k-points): from 28 s (108 atoms, 5 steps) to 42 s (107 atoms, 9 steps) on 16 vCPUs (AMD EPYC), summing to 5.1 min.", "r²SCAN single point, 27 runs: from 9 s (36 atoms, 48 k-points) to 47 s (107 atoms, 6 k-points, spin-polarised) on 16 vCPUs (AMD EPYC), summing to 14 min.", "r²SCAN single point (36 atoms, 18 k-points): 19 s on 4 vCPUs (AMD EPYC).", "Together these used 6.3 vCPU-hours.", "Its runs, timed or not, include those on the perfect crystal, but not any shared ones behind its element's energy."]}}